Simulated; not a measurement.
{"formula": "LiUO2(BO3)", "space_group": "P2_1/c", "property": "lattice thermal conductivity", "of": {"temperature_K": 300}, "method": {"name": "the phonons' Boltzmann equation with three-phonon, four-phonon and isotope scattering, and wave-like tunnelling between branches, on forces from r²SCAN", "program": "The DFT code, phono3py 4.13 and FourPhonon 1.3, with our own scripts for the force constants", "known_error": "In our test of r²SCAN near 300 K on 44 crystals that are bonded in three dimensions, it lay typically 13% above single crystals' measured values and 50% above polycrystals', and one in ten was off by a factor of 2."}, "notes": ["The conductivity is a mean over directions, for the perfect lattice as it is at 0 K, whether or not that survives to this temperature.", "The force constants were fitted to the forces in 70 randomly displaced supercells, with Born charges found by perturbation theory with r²SCAN.", "The strongest bonds set the cubic forces' share, which says little of a loosely held atom.", "The carriers' medians are weighted by the heat that each mode carries, and that of the free path needn't be the product of the other two. These medians follow whichever modes still carry the heat, so more scattering can raise them.", "The carriers' speed along a direction is only its part that way, and the figures that name no direction are of the mean.", "Branches are counted from the lowest at each wavevector.", "The phonons' mesh has 147 wavevectors, and a listed mode's share of the heat is that of all its equivalent wavevectors together. The modes nearest Γ also stand for the longer waves that the mesh misses, so their shares, and those of the lowest frequencies, depend on the mesh. The four-phonon rates are sampled at random, so the lifetime and share of a mode that is scattered mostly that way can be far off.", "Tunnelling between branches is in the conductivity, and is left out of the shares of the heat and of the medians.", "An element's sites are numbered in the order in which the structure lists them.", "Wavevectors q are in the reciprocal axes of the conventional cell.", "The vibrations are calculated without spin–orbit coupling, which can shift them with such heavy atoms.", "The remaining notes are on the crystal's structure and ground state.", "Where empty 5f levels set the gap, that in r²SCAN can be far narrower than a hybrid functional's, and we haven't tested it against measurement.", "With spin–orbit coupling a gap in r²SCAN is usually too narrow, so it needn't be nearer the real one than the gap without."], "values": {"conductivity_W_per_m_K": 3.2, "conductivity_by_axis_W_per_m_K": {"a": 2.1, "b": 3.0, "c": 4.6}, "principal_conductivities_W_per_m_K": [2.0, 3.0, 4.7], "isotopically_pure_conductivity_W_per_m_K": 3.2, "conductivity_in_100_nm_grains_W_per_m_K": 2.3, "conductivity_by_axis_within_one_100_nm_grain_W_per_m_K": {"a": 1.4, "b": 2.0, "c": 3.6}, "frequency_below_which_heat_is_carried_in_100_nm_grains_cm-1": {"50%": 53, "90%": 191}, "percent_of_heat_by_the_lowest_three_branches_in_100_nm_grains": 57, "lattice_thermal_diffusivity_mm2_per_s": 1.4, "isochoric_heat_capacity_MJ_per_m3_K": 2.27, "heat_carriers": {"median_free_path_nm": 34, "median_speed_km_per_s": 2.2, "median_lifetime_ps": 11, "percent_of_heat_capacity_that_carries_half_the_heat": 0.75}, "heat_carriers_along_the_best_direction": {"median_speed_km_per_s": 1.9, "median_lifetime_ps": 8.2, "percent_of_heat_capacity_that_carries_half_the_heat": 0.79}, "heat_carriers_along_the_worst_direction": {"median_speed_km_per_s": 1.7, "median_lifetime_ps": 23, "percent_of_heat_capacity_that_carries_half_the_heat": 0.14}, "frequency_below_which_heat_is_carried_cm-1": {"50%": 45, "90%": 122}, "percent_of_heat_by_frequency_cm-1": {"0 to 25": 15, "25 to 50": 43, "50 to 75": 20, "75 to 100": 7, "100 to 125": 6, "125 to 150": 1, "150 to 175": 1, "175 to 200": 2, "200 to 225": 1, "225 to 250": 1, "over 250": 4}, "percent_of_heat_by_branch": {"1": 26, "2": 29, "3": 13, "4": 6, "5": 4, "6": 3, "7 to 96": 20}, "modes_that_carry_the_most_heat": [{"branch": 2, "at": "q = (0, 0, 1/7)", "equivalent_wavevectors": 2, "frequency_cm-1": 20, "speed_km_per_s": 2.6, "lifetime_ps": 96, "percent_of_heat": 4.1}, {"branch": 2, "at": "q = (0, 1/3, 0)", "equivalent_wavevectors": 2, "frequency_cm-1": 29, "speed_km_per_s": 2.5, "lifetime_ps": 49, "percent_of_heat": 3.6}, {"branch": 2, "at": "q = (1/7, 1/3, 0)", "equivalent_wavevectors": 4, "frequency_cm-1": 31, "speed_km_per_s": 2.2, "lifetime_ps": 40, "percent_of_heat": 3.3}, {"branch": 3, "at": "q = (1/7, 0, −1/7)", "equivalent_wavevectors": 2, "frequency_cm-1": 46, "speed_km_per_s": 5.6, "lifetime_ps": 11, "percent_of_heat": 2.6}, {"branch": 1, "at": "q = (1/7, 1/3, 0)", "equivalent_wavevectors": 4, "frequency_cm-1": 29, "speed_km_per_s": 2.2, "lifetime_ps": 32, "percent_of_heat": 2.6}, {"branch": 1, "at": "q = (0, 0, 1/7)", "equivalent_wavevectors": 2, "frequency_cm-1": 14, "speed_km_per_s": 2.4, "lifetime_ps": 68, "percent_of_heat": 2.5}, {"branch": 2, "at": "q = (0, 1/3, 1/7)", "equivalent_wavevectors": 4, "frequency_cm-1": 41, "speed_km_per_s": 3.0, "lifetime_ps": 17, "percent_of_heat": 2.5}, {"branch": 1, "at": "q = (0, 1/3, 1/7)", "equivalent_wavevectors": 4, "frequency_cm-1": 29, "speed_km_per_s": 2.3, "lifetime_ps": 27, "percent_of_heat": 2.5}], "heat_capacity_weighted_anharmonic_linewidth_percent_of_frequency": 2.6, "cubic_forces_at_classical_thermal_displacements_percent_of_harmonic": 15, "four_phonon_percent_of_heat_carrying_phonons_scattering": 16, "tunnelling_percent_of_conductivity": 9}, "structure": {"cell": {"a": 5.778, "b": 10.586, "c": 6.848, "beta": 105.25}, "sites": [["Li", "4e", 0.0514, 0.2289, 0.125], ["U", "4e", 0.3997, 0.5655, 0.7285], ["B", "4e", 0.2794, 0.6476, 0.2001], ["O", "4e", 0.147, 0.7435, 0.67], ["O", "4e", 0.1617, 0.05, 0.1791], ["O", "4e", 0.3472, 0.5856, 0.0477], ["O", "4e", 0.3517, 0.1759, 0.7143], ["O", "4e", 0.3588, 0.5903, 0.3863]], "relaxed_in": "r²SCAN", "starting_structure": "a measured one from the Crystallography Open Database"}, "ground_state": {"method": "r²SCAN", "program": "dft", "energy_above_hull_meV_per_atom": 0, "magnetic_order": "none"}, "notes_on_the_results": {"notes": ["The direction of the lowest principal value lies 3° from the normal to b and c.", "The conductivity would be 20% higher without four-phonon scattering, and unchanged in the relaxation-time approximation.", "Our own correction for the longest sound waves, which phono3py's mesh samples poorly, gives 17% of the conductivity.", "The grains' walls are taken to scatter every phonon. The conductivity in grains includes 0.30 W/(m K) of tunnelling, which was calculated again with the walls' scattering added to the modes' widths. The values by axis within one grain include tunnelling.", "Tunnelling isn't calculated again for the mean values without four-phonon scattering and with one isotope of each element, but is held at 0.30 W/(m K).", "By the fitted force constants, the lowest optical mode at Γ is 59 cm⁻¹, moving the atoms mostly along c, with 78% of its kinetic energy on U and 21% on O (10% on O4); and the lowest mode of the waves that double the cell, at q = (1/2, 0, 0), is 34 cm⁻¹, moving the atoms mostly along c, with 73% of its kinetic energy on U and 22% on O. Under 40 cm⁻¹ the fit can be off by tens of cm⁻¹, and can hide a weak instability. A mode can be low because its atoms are heavy, so these shares needn't show which atom is held most loosely.", "A separate calculation of its harmonic spectrum, by frozen waves, found no imaginary mode at its own wavevectors."]}, "run_times": {"this_property": ["Drawing of randomly displaced supercells: 5 s on 4 vCPUs (Intel Xeon).", "r²SCAN single point, 68 runs: from 10 s (96 atoms, 3 k-points) to 49 s (160 atoms, 6 k-points) on 16 vCPUs (AMD EPYC), summing to 22 min.", "r²SCAN single point, 6 runs (96 atoms, 2 k-points): 14 to 16 s each on 4 vCPUs (AMD EPYC), summing to 90 s.", "r²SCAN DFPT permittivity and Born charges with their ground state (32 atoms, 40 k-points, 48-point k-mesh for the field's response in a reduced basis): 5.2 min on 16 vCPUs (AMD EPYC).", "phono3py and FourPhonon, phonon Boltzmann transport with three-phonon scattering and randomly sampled four-phonon processes, after a fit of force constants to given forces (32 atoms, 147 three-phonon q-points): 17 min on 16 vCPUs (AMD EPYC).", "Together these used 12 vCPU-hours."]}}